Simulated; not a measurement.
{"formula": "RbPb2Cl5", "space_group": "P2_1/c", "property": "the gap in a hybrid that is tuned to an exact condition in this crystal", "method": {"name": "an optimally tuned hybrid, starting from the crystal as relaxed in r²SCAN+rVV10", "program": "Our DFT code; Quantum ESPRESSO 7.5 and the patched development version 8.0dev_s227 for the tuning; Wannier90 4.0.3", "run_in": "an optimally tuned hybrid with spin–orbit coupling", "in_general": "It is a PBE-based variant of Wing et al.'s hybrid (arXiv:2012.03278). Exact exchange has a share 1/ε∞ at long range. At short range it is tuned until removing an electron from a valence Wannier function costs its level's depth. Elements beyond Ni bring spin–orbit coupling. On 16 simple solids' measured cells, ours missed measured gaps by 0.13 eV on average, 0.4 at worst, allowing for omitted zero-point motion. Quantum ESPRESSO gives the energies, Wannier90 the function, pydefect the images' term and our DFT code the bands. Our own scripts find the share and the function's level and spread, and take spin–orbit coupling and off-mesh edges from a simpler hybrid.", "caveats": ["With r²SCAN's permittivity in place of a hybrid's, this version's gaps lay 0.1 eV under the published method's on average in 16 solids, and 0.3 eV under at most."]}, "notes": ["The crystal as relaxed in r²SCAN+rVV10 was calculated, with no atom moved, in a hybrid based on PBE whose share of exact exchange changes smoothly with the distance between electrons, from one value to another, and is half-way at 1.3 Å. That distance, set by a range parameter of 0.2 per bohr, is held fixed. Quantum ESPRESSO and Wannier90 tuned the share, and our DFT code gave the bands.", "The share at short range was tuned on a Wannier function of the topmost isolated valence bands (15 per formula unit), the one whose mean level was highest in a first trial. Its centre is at Cl, and its spread is 1.53 Å².", "None of the solids behind this hybrid's stated error has an element beyond Ba, so its error here may be larger."], "structure": {"cell": {"a": 8.969, "b": 7.933, "c": 12.452, "beta": 90.12}, "sites": [["Rb", "4e", 0.0097, 0.0602, 0.3322], ["Pb", "4e", 0.2485, 0.566, 0.4935], ["Pb", "4e", 0.4941, -0.0138, 0.6748], ["Cl", "4e", 0.0414, 0.1808, 0.0753], ["Cl", "4e", 0.2768, 0.152, 0.8102], ["Cl", "4e", 0.2712, 0.6859, 0.7212], ["Cl", "4e", 0.2825, 0.5418, 0.9985], ["Cl", "4e", 0.4569, 0.1676, 0.0966]], "relaxed_in": "r²SCAN+rVV10", "starting_structure": "a guess, made by putting other elements into another crystal's structure, and relaxing or resizing it with learned potentials"}, "values": {"band_gap_by_the_optimally_tuned_hybrid_in_eV": 5.15, "excess_of_the_least_direct_gap_over_the_band_gap_by_the_optimally_tuned_hybrid_in_eV": 0.11, "tuned_share_of_exact_exchange_at_short_range_in_%": 41.9, "spread_of_the_Wannier_function_that_it's_tuned_on_in_Å²": 1.53}, "notes_on_the_results": {"notes": ["At long range the share is 25.6%, the inverse of the electronic permittivity, which by perturbation theory in r²SCAN is 3.91, the mean of the principal values 3.86, 3.90 and 3.98.", "In exact theory, taking an electron out of the highest filled level costs just that level's depth. A solid's bands are too spread out to show whether a hybrid obeys this, so it is asked of the function. In a cell of 64 atoms, with 0.44 eV added for the hole's periodic images, taking the electron out cost 0.34 eV more than the depth at a share of 30%, and within 0.01 eV of the depth at a share of 42%. A straight line through those gives the tuned share, 41.9%. An error of a tenth in the images' term would move that by 1.5 points.", "Band gap in the tuned hybrid, with spin–orbit coupling: 5.15 eV, indirect, from Γ to a point near k = (0.11, 0.32, 0.42). The least direct gap is 5.26 eV, at a point near k = (0.05, 0.24, 0.14). Without the coupling the band gap is 5.75 eV. Here k is in the reciprocal axes of the conventional cell."]}, "run_times": {"this_calculation": ["Our DFT code, r²SCAN DFPT permittivity and Born charges with their ground state (32 atoms, 12 k-points, further k-points of its own for the field's response): 66 s on 16 vCPUs (Intel Xeon).", "pydefect, image-charge correction: 2 s on 4 vCPUs (AMD EPYC).", "Our DFT code, PBE-based global hybrid single point with band energies (32 atoms, 8 k-points, bands at 6 k-points): 3.0 min on 32 vCPUs (AMD EPYC).", "Our DFT code, range-separated hybrid single point (32 atoms, 8 k-points): 2.3 min on 32 vCPUs (AMD EPYC).", "Our DFT code, r²SCAN+SOC single point with band energies (32 atoms, 8 k-points, with a search for the band edges over many further k-points): 25 s on 16 vCPUs (AMD EPYC).", "Our DFT code, PBE-based global hybrid+SOC single point with band energies (32 atoms, 8 k-points, bands at 3 k-points): 20 min on 32 vCPUs (AMD EPYC)."]}}